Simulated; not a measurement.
{"formula": "BaBi2Mo4O16", "space_group": "C2/c", "property": "effective masses", "method": {"name": "r²SCAN without spin–orbit coupling or phonons, as the bare bands' conductivity masses, averaged over each edge's carriers at 300 K", "program": "The DFT code and BoltzTraP2 26.3.1", "known_error": "Without spin–orbit coupling, masses in compounds of Tl, Pb, Bi, Po or At can be far off, and in our tests on two lead chalcogenides were about four times the measured ones or more."}, "notes": ["A carrier's mass is the harmonic mean over directions.", "The distance to the next band is the least at one k-point, among the states within 0.1 eV of the edge.", "Spin–orbit coupling on its heavy atoms can change the masses markedly.", "Values are capped at 50 mₑ. A heavier mass is only rough, and the interpolation's noise can make it far too light.", "Coordinates of k are in the reciprocal axes of the conventional cell.", "The remaining notes are on the crystal's structure and ground state.", "With spin–orbit coupling a gap in r²SCAN is usually too narrow, so it needn't be nearer the real one than the gap without."], "caution": "The crystal's structure or ground state is in some doubt; see the notes after the results.", "values": {"electron_mass_mₑ": 2.9, "electron_masses_by_direction_mₑ": {"along a": 1.2, "along b": 6.2, "normal to the ab plane": "over 50"}, "electron_density_of_states_mass_mₑ": 6.8, "effective_density_of_conduction_states_at_300_K_per_cm3": 4.5e+20, "conduction_bottom_at": "near k = (0.41, 0.11, 0.23)", "distance_to_the_next_conduction_band_eV": 0.0, "hole_mass_mₑ": 2.4, "hole_masses_by_direction_mₑ": {"along a": 1.1, "along b": 3.1, "normal to the ab plane": "over 50"}, "hole_density_of_states_mass_mₑ": 4.8, "effective_density_of_valence_states_at_300_K_per_cm3": 2.7e+20, "valence_top_at": "near k = (0.41, 0.11, 0.23)", "distance_to_the_next_valence_band_eV": 0.0}, "structure": {"cell": {"a": 5.324, "b": 12.87, "c": 19.54, "beta": 91.58}, "sites": [["Ba", "4e", 0, 0.0291, 0.25], ["Bi", "8f", 0.0023, 0.1489, 0.4615], ["Mo", "8f", 0.003, 0.2609, 0.8483], ["Mo", "8f", 0.0185, 0.4415, 0.0915], ["O", "8f", 0.1173, 0.4178, 0.3317], ["O", "8f", 0.1197, 0.1419, 0.8232], ["O", "8f", 0.1501, 0.3279, 0.049], ["O", "8f", 0.1645, 0.246, 0.5715], ["O", "8f", 0.2082, 0.307, 0.713], ["O", "8f", 0.2366, 0.149, 0.1368], ["O", "8f", 0.2351, 0.4856, 0.4641], ["O", "8f", 0.2455, 0.4578, 0.6063]], "relaxed_in": "r²SCAN", "starting_structure": "a calculated one from the Materials Project"}, "ground_state": {"method": "r²SCAN", "program": "dft", "energy_above_hull_meV_per_atom": 0, "magnetic_order": "none"}, "notes_on_the_results": {"notes": ["Electrons, whose edge lies at a point near k = (0.41, 0.11, 0.23): 1.16 mₑ along a, 6.22 along b and 620 normal to the ab plane, with a harmonic mean of 2.93. Their density-of-states mass, with all bands and valleys, is 6.83 mₑ. At the edge's own wavevector, the next band lies 0.02 eV higher. Among the states within 0.1 eV of the edge, that vertical distance falls to zero.", "Holes, whose edge lies at a point near k = (0.41, 0.11, 0.23): 1.11 mₑ along a, 3.10 along b and 75 normal to the ab plane, with a harmonic mean of 2.43. Their density-of-states mass, with all bands and valleys, is 4.82 mₑ. At the edge's own wavevector, the next band lies 0.03 eV lower. Among the states within 0.1 eV of the edge, that vertical distance falls to zero.", "The remaining notes are on the crystal's structure and ground state.", "The ground state's band edges weren't searched for again with spin–orbit coupling, so its gap with that may be too wide.", "Without spin–orbit coupling, a wide gap in r²SCAN of an oxide of Bi is typically within about 10% of the measured edge of absorption."]}, "run_times": {"this_property": ["r²SCAN single point with band energies, 6 runs (46 atoms, 24 k-points): from 16 s (bands at 2 k-points) to 2.0 min (bands at 320 k-points) on 16 vCPUs (AMD EPYC), summing to 6.9 min.", "BoltzTraP2, band interpolation and Boltzmann transport (46 atoms, 13 bands, 456 irreducible k-points): 6 s on 4 vCPUs (AMD EPYC).", "Together these used 1.9 vCPU-hours."]}}